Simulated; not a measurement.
{"formula": "Sr2MgSi2O7", "space_group": "P-42_1m", "property": "the gap in a hybrid whose exact exchange follows the crystal's screening at every distance", "method": {"name": "a range-separated dielectric-dependent hybrid, starting from the crystal as relaxed in r²SCAN", "program": "dft", "run_in": "DD-RSH-CAM with spin–orbit coupling", "in_general": "DD-RSH-CAM (Chen et al., 2018, Phys. Rev. Materials 2, 073803) has full exact exchange at short range, and at long range a share 1/ε∞, by r²SCAN. Elements beyond Ni bring spin–orbit coupling, except beside some lanthanides. Zero-point motion is omitted. On 37 semiconductors without O or Cu, at measured cells, its mean error was 0.16 eV, and plain HSE06's 0.22. Many oxides' gaps are 0.5 to 1 eV too wide. The DFT code gives the permittivity, the screening and the levels. Our own scripts fit the range, and find the band edges, taking levels between the k-mesh's points from a like hybrid of shorter range."}, "notes": ["The DFT code calculated the crystal as relaxed in r²SCAN, with no atom moved, and made its orbitals self-consistent in the dielectric-dependent hybrid DD-RSH-CAM. Here its share of exact exchange falls from 100% at short range to 36.9% at long range, and the rest is PBE's. The share is half way down when two electrons are 0.34 Å apart."], "structure": {"cell": {"a": 8.013, "c": 5.163}, "sites": [["Sr", "4e", 0.1653, 0.6653, 0.492], ["Mg", "2a", 0, 0, 0], ["Si", "4e", 0.3613, 0.8613, 0.0561], ["O", "2c", 0, 0.5, 0.8369], ["O", "4e", 0.3601, 0.8601, 0.7454], ["O", "8f", 0.0794, 0.1899, 0.8019]], "relaxed_in": "r²SCAN", "starting_structure": "a measured one from the Crystallography Open Database"}, "values": {"band_gap_by_DD-RSH-CAM_in_eV": 8.72, "excess_of_the_least_direct_gap_over_the_band_gap_by_DD-RSH-CAM_in_eV": 0.32, "electronic_permittivity_by_r²SCAN": 2.71, "inverse_range_of_the_screening_in_Å⁻¹": 1.4}, "notes_on_the_results": {"notes": ["The share at long range is the inverse of the electronic permittivity, which by perturbation theory in r²SCAN is 2.71, the mean of the principal values 2.70, 2.70 and 2.74.", "The inverse range, μ = 1.40 Å⁻¹, is fitted to the screening, as calculated at 1390 wavevectors in the random-phase approximation on r²SCAN's bands.", "Band gap in DD-RSH-CAM, with spin–orbit coupling: 8.72 eV, indirect, from Z to Γ. The least direct gap is 9.03 eV, at Γ. Without the coupling the band gap is the same. The change that the coupling makes was found on a coarser k-mesh."]}, "run_times": {"this_calculation": ["r²SCAN DFPT permittivity and Born charges with their ground state (24 atoms, 24 k-points, further k-points of its own for the field's response): 16 s on 16 vCPUs (AMD EPYC).", "RPA@r²SCAN dielectric matrix at one q-point with its ground state (24 atoms, 2 k-points, 1,383 empty bands, 150 eV screening cutoff): 58 s on 16 vCPUs (Intel Xeon).", "DD-RSH-CAM single point, 2 runs (24 atoms): 39 s (12 k-points) and 56 s (16 k-points) on 16 vCPUs.", "r²SCAN+SOC single point with band energies (24 atoms, 16 k-points, with a search for the band edges over many further k-points): 18 s on 16 vCPUs (AMD EPYC).", "DD-RSH-CAM's screened stand-in single point with band energies (24 atoms, 12 k-points, bands at 3 k-points): 55 s on 16 vCPUs (AMD EPYC).", "DD-RSH-CAM+SOC single point (24 atoms, 12 k-points): 3.2 min on 16 vCPUs (AMD EPYC).", "DD-RSH-CAM's screened stand-in+SOC single point with band energies (24 atoms, 12 k-points, bands at 1 k-point): 2.8 min on 32 vCPUs (AMD EPYC).", "Together these used 3.4 vCPU-hours."]}}